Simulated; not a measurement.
{"material": "an amorphous solid of 70.0% TeO₂, 30.0% B₂O₃ by moles", "nominal_atomic_percent": {"B": 16.67, "O": 63.89, "Te": 19.44}, "how_its_cells_were_made": "The learned potential PET-MAD-S 1.6 cooled 6 melts of about 98 atoms (starting temperature 3000 to 4000 K) at 81 to 110 K/ps, with its pressure corrected to DFT's, to 45% of their starting temperature, and then to 300 K in a few ps. VASP, in r²SCAN+rVV10 without spin, then relaxed each glass's atoms and volume at 0 K. Springs kept the hot anions from pairing. So fast a quench leaves more disorder than a real glass has, and the composition may really crystallise or unmix.", "cell": "Number 2 of 6. One cell's values scatter about the glass's.", "atoms_in_the_cell": {"B": 16, "O": 62, "Te": 19}, "structure": {"method": "A learned potential's quench, last relaxed in r²SCAN+rVV10 by our DFT code.", "cubic_cell_side_angstrom": 10.888, "positions_angstrom": {"B": [[2.82, 9.99, 1.26], [4.84, 5.84, 1.21], [0.2, 4.01, 10.69], [8.55, 6.94, 1.57], [5.97, 0.08, 10.87], [8.9, 3.63, 6.88], [6.35, 5.81, 7.29], [10.61, 10.29, 1.96], [8.05, 2.75, 2.53], [0.42, 10.43, 6.61], [5.3, 9.98, 8.78], [7.17, 4.72, 1.03], [10.34, 1.74, 10.14], [8.07, 1.4, 0.47], [9.63, 8.76, 0.23], [4.36, 1.69, 1.21]], "O": [[5.17, 7.12, 0.76], [9.05, 3.73, 8.24], [3.19, 9.22, 0.18], [10.7, 0.73, 2.28], [1.87, 7.21, 6.57], [5.11, 0.13, 9.65], [5.33, 6.81, 3.53], [0.4, 2.75, 10.17], [3.08, 2.13, 5.73], [9.63, 7.55, 0.83], [2.0, 0.52, 3.87], [3.98, 2.58, 0.19], [10.69, 0.63, 9.42], [5.62, 5.84, 6.1], [2.03, 7.77, 9.2], [1.34, 6.35, 2.82], [7.82, 4.0, 2.09], [7.26, 4.02, 10.57], [5.24, 0.68, 1.09], [7.62, 8.07, 2.06], [9.09, 4.62, 5.97], [6.53, 9.71, 8.25], [1.75, 3.89, 4.04], [10.81, 2.47, 5.05], [1.69, 0.25, 6.99], [8.56, 2.68, 3.82], [3.66, 1.87, 2.37], [8.63, 8.85, 6.91], [1.19, 4.42, 0.68], [10.03, 4.82, 10.47], [10.52, 6.97, 5.06], [3.66, 4.64, 9.37], [9.22, 1.94, 10.86], [7.85, 5.98, 0.78], [4.45, 4.33, 4.1], [8.59, 2.35, 6.43], [3.16, 4.67, 6.56], [10.21, 0.51, 6.66], [0.48, 9.79, 5.34], [5.9, 2.69, 5.6], [3.07, 1.97, 8.54], [6.23, 9.54, 0.27], [7.23, 0.73, 10.55], [9.52, 8.77, 9.74], [4.99, 0.39, 6.61], [0.11, 9.49, 7.72], [3.42, 9.88, 5.22], [6.71, 7.06, 7.8], [3.52, 5.5, 1.41], [7.67, 7.17, 5.11], [5.75, 4.85, 1.37], [9.07, 6.43, 2.88], [7.81, 1.6, 1.82], [4.24, 9.15, 8.45], [2.08, 0.24, 0.98], [9.81, 9.96, 0.89], [6.66, 4.73, 8.0], [0.65, 4.92, 6.01], [0.4, 9.32, 2.64], [3.19, 9.53, 2.46], [1.29, 5.46, 8.4], [7.47, 0.35, 5.6]], "Te": [[5.81, 8.56, 1.83], [1.87, 9.25, 4.07], [6.58, 1.55, 6.84], [0.14, 6.53, 6.99], [2.88, 5.25, 4.67], [6.81, 8.58, 6.63], [4.52, 2.99, 9.33], [4.14, 0.73, 4.9], [1.77, 6.22, 1.07], [8.34, 5.12, 9.46], [2.54, 9.53, 9.28], [3.02, 6.1, 7.96], [6.13, 5.34, 4.29], [10.52, 4.28, 4.49], [9.4, 10.25, 8.49], [9.12, 7.87, 4.12], [9.27, 1.11, 4.94], [1.65, 1.6, 2.33], [1.78, 2.12, 7.11]]}}, "density": {"method": "The volume that VASP's r²SCAN+rVV10 gave after the learned potential's quench.", "known_error": "It was 4% from the measured density (root mean square) in 45 oxide glasses and dense films.", "g_per_cm3": 4.62}, "thermal_conductivity": {"method": "Calculated by the harmonic theory of Allen and Feldman, in r²SCAN+rVV10 without spin, by our plane-wave PAW DFT code. That relaxed the cell's atoms again at its volume, to 0.003 eV/Å, and found its force constants by perturbation theory, at 500 eV and Γ. They were interpolated to 4×4×4 wavevectors, with the long-ranged forces of the Born charges. A mode's diffusivity sums its couplings to the others by the heat flux, and we gave that sum's delta function a Gaussian's standard deviation of 1.4 meV, which is four spacings of the lower half of the modes. The modes have Bose–Einstein statistics, and the structure is frozen at every temperature. Anharmonicity, the long free paths of sound waves, any electrons' heat and a film's interfaces are left out.", "known_error": "It usually reads low, and it failed its check on films. For about 55 bulk oxide glasses at room temperature, it gave a median 0.8 of the measured value, and 0.65 to 1.1 for eight in ten. About a quarter of those were measured as diffusivities, which we multiplied by our own heat capacities. For 19 oxide and nitride films the median was 0.8 too, but that range was 0.5 to 1.6, and it predicted the changes between one laboratory's films no better than assuming none. In–Zn and In–Ga–Zn oxides read 0.45 to 0.75, and no oxide of Hf or Zr could be checked. Other temperatures are nearly unchecked, and the cold values can be much lower still, as Si₃N₄'s was at 100 K.", "cautions": ["Some of these results are doubtful; see the notes after them."], "at_300_k_w_per_m_k": 0.473, "along_x_y_and_z_at_300_k_w_per_m_k": [0.491, 0.425, 0.503], "by_temperature_w_per_m_k": {"100 K": 0.278, "150 K": 0.352, "200 K": 0.405, "250 K": 0.444, "300 K": 0.473, "400 K": 0.514, "500 K": 0.541, "600 K": 0.558}, "notes_on_the_results": {"cautions": ["In this cell, some interpolated modes away from Γ are imaginary, and are left out."]}}, "dielectric_response": {"method": "Perturbation theory in r²SCAN+rVV10 by our DFT code, on a shifted 2×2×2 mesh, with the ions' part from the harmonic modes at Γ. One soft mode can dominate that part in a cell.", "known_error": "These weren't themselves checked against measurements. In 356 oxide cells both constants were a median 2% above those of a method in VASP, whose static constant erred by about 25% against measured oxides. That one was 1.6 to 1.8 times too high for five of nine films with much La or Zr, and only 0.4 to 0.6 of the four highest measured constants, those of Nb₂O₅, SrTa₂O₆, LaLuO₃ and a bismuth borate.", "electronic_dielectric_constant": 3.76, "static_dielectric_constant": 15.9, "mean_born_charges_e": {"B": 2.62, "O": -1.93, "Te": 4.09}}, "run_times": ["r²SCAN+rVV10 relaxation, perturbation theory with a field and Allen–Feldman sums in our DFT code (97 atoms): 544 s on 16 vCPUs (AMD EPYC)."]}